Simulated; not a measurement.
{"series": "the Si 2p line of Si that is bonded to three N and one H at an interface, from that of the amorphous Si₃N₄ there, by the stack", "what_changes": "the stack, and the atom's own place and strain", "about": "These values are gathered from the members' own records, and the series may have further members that aren't given here. A pair of members is compared in the methods that have both. The methods disagree on it if two put it in opposite orders, each by more than any stated margin, and it's otherwise too close to tell if one is within that margin. Signs are counted likewise. A percentage is null where the mean size is within the margin. Agreement between methods doesn't show that they're right.", "quantities": [{"quantity": "its shift, in eV", "methods_and_checks": [{"for": ["Si167 in a stack of Si₃N₄ on the polar faces of Al₀.₂₅Ga₀.₇₅N, 1.0 Å into the amorphous Si₃N₄ from interface 2"], "about": "XPS binding energies by ΔSCF in VASP 6.6.1, with plane waves to 420 eV and PAW potentials, in the screened hybrid HSE06, the meta-GGA r²SCAN and the GGA PBEsol, each self-consistent. A binding energy is the total energy with one core electron taken from one atom, less the ground state's, with the atoms held. The valence electrons relax about the hole. The hole is spherical and has no spin, and the other core electrons are frozen, so there are no multiplets, spin–orbit splittings, satellites or widths. The structures were relaxed beforehand in our DFT code's HSE06. The runs have the one k-point (¼, ¼, ¼). The electron leaves the cell, and the hole's periodic images are removed by this study's own solution of Komsa and Pasquarello's model, with the layers' calculated optical permittivities. That leaves a lone hole at its nearest interface, with the thick layer on each side going on for ever, and with any layer of under 8.5 Å between them as it is. No layer has free carriers. Each binding energy is calculated as a difference from the same line in a gas, and put on an absolute scale by the measured Si 2p at 107.3 eV in SiH₄ (as given in Ozaki, arXiv:1607.05544, 2016). A shift uses no measured value. The valence edge of Al₀.₂₅Ga₀.₇₅N is its bulk's, at the layer's middle in the clean stack, in each functional's own bands, and a crystal's includes spin–orbit coupling. Its distance from this cell's last filled level is our DFT code's, with r²SCAN's for PBEsol. A measurement from the Fermi level is higher by that level's height over the edge. Against measurements, this study's HSE06 values (r²SCAN's at metals) were off on average by 0.32 eV (28.4%) in 55 shifts of atoms at interfaces or defects (with the right sign in 50 of the 51 of 0.3 eV or more), 0.33 eV (12.1%) in 16 shifts between layers (with the right sign in 16 of the 16 of 0.3 eV or more) and 0.42 eV (42% of a typical shift of 1 eV) in 38 lines counted from another element's or from a metal's Fermi level. Our marks are 25% with nine right signs in ten for each of the first two groups, and 0.5 eV for the third. By those, the first misses. Without GeO₂'s values, whose miss led us to change Ge's PAW file, the first group was 0.29 eV (26.6%) off, and the first misses. 49 more measured values have no calculated one. A measured peak's assignment to a bonding is itself often inferred, and some were measured on another shell, as Ga's and Ge's 3d. Of the shifts in the first two groups, Si's 36 were 0.20 eV (10.8%) off. As a test of the frozen core, HSE06's shifts between gas molecules were set against all-electron ΔSCF in PySCF: Si 2p was, on average over 5 shifts, 0.26 eV (12%) too large. Each value is one atom's, in one small model, and atoms of one bonding differ by a few tenths of an eV in a glass. The core is frozen but for the hole."}, {"for": ["Si167 in a stack of Si₃N₄ on the polar faces of GaN, 1.0 Å into the amorphous Si₃N₄ from interface 2"], "about": "XPS binding energies by ΔSCF in VASP 6.6.1, with plane waves to 420 eV and PAW potentials, in the screened hybrid HSE06, the meta-GGA r²SCAN and the GGA PBEsol, each self-consistent. A binding energy is the total energy with one core electron taken from one atom, less the ground state's, with the atoms held. The valence electrons relax about the hole. The hole is spherical and has no spin, and the other core electrons are frozen, so there are no multiplets, spin–orbit splittings, satellites or widths. The structures were relaxed beforehand in our DFT code's HSE06. The runs have the one k-point (¼, ¼, ¼). The electron leaves the cell, and the hole's periodic images are removed by this study's own solution of Komsa and Pasquarello's model, with the layers' calculated optical permittivities. That leaves a lone hole at its nearest interface, with the thick layer on each side going on for ever, and with any layer of under 8.5 Å between them as it is. No layer has free carriers. Each binding energy is calculated as a difference from the same line in a gas, and put on an absolute scale by the measured Si 2p at 107.3 eV in SiH₄ (as given in Ozaki, arXiv:1607.05544, 2016). A shift uses no measured value. The valence edge of GaN is its bulk's, at the layer's middle in the clean stack, in each functional's own bands, and a crystal's includes spin–orbit coupling. Its distance from this cell's last filled level is our DFT code's, with r²SCAN's for PBEsol. A measurement from the Fermi level is higher by that level's height over the edge. Against measurements, this study's HSE06 values (r²SCAN's at metals) were off on average by 0.32 eV (28.4%) in 55 shifts of atoms at interfaces or defects (with the right sign in 50 of the 51 of 0.3 eV or more), 0.33 eV (12.1%) in 16 shifts between layers (with the right sign in 16 of the 16 of 0.3 eV or more) and 0.42 eV (42% of a typical shift of 1 eV) in 38 lines counted from another element's or from a metal's Fermi level. Our marks are 25% with nine right signs in ten for each of the first two groups, and 0.5 eV for the third. By those, the first misses. Without GeO₂'s values, whose miss led us to change Ge's PAW file, the first group was 0.29 eV (26.6%) off, and the first misses. 49 more measured values have no calculated one. A measured peak's assignment to a bonding is itself often inferred, and some were measured on another shell, as Ga's and Ge's 3d. Of the shifts in the first two groups, Si's 36 were 0.20 eV (10.8%) off. As a test of the frozen core, HSE06's shifts between gas molecules were set against all-electron ΔSCF in PySCF: Si 2p was, on average over 5 shifts, 0.26 eV (12%) too large. Each value is one atom's, in one small model, and atoms of one bonding differ by a few tenths of an eV in a glass. The core is frozen but for the hole."}, {"for": ["Si94 in a stack of SiO₂ on Si₃N₄, 2.0 Å into the amorphous Si₃N₄ from interface 1", "Si98 in a stack of SiO₂ on Si₃N₄ (model 2), 2.4 Å into the amorphous Si₃N₄ from interface 2"], "about": "XPS binding energies by ΔSCF in VASP 6.6.1, with plane waves to 420 eV and PAW potentials, in the screened hybrid HSE06, the meta-GGA r²SCAN and the GGA PBEsol, each self-consistent. A binding energy is the total energy with one core electron taken from one atom, less the ground state's, with the atoms held. The valence electrons relax about the hole. The hole is spherical and has no spin, and the other core electrons are frozen, so there are no multiplets, spin–orbit splittings, satellites or widths. The structures were relaxed beforehand in our DFT code's HSE06. The runs have the one k-point (¼, ¼, ¼). The electron leaves the cell, and the hole's periodic images are removed by this study's own solution of Komsa and Pasquarello's model, with the layers' calculated optical permittivities. That leaves a lone hole at its nearest interface, with the thick layer on each side going on for ever, and with any layer of under 8.5 Å between them as it is. No layer has free carriers. Each binding energy is calculated as a difference from the same line in a gas, and put on an absolute scale by the measured Si 2p at 107.3 eV in SiH₄ (as given in Ozaki, arXiv:1607.05544, 2016). A shift uses no measured value. The valence edge of amorphous Si₃N₄ is its bulk's, at the layer's middle in the clean stack, in each functional's own bands, and a crystal's includes spin–orbit coupling. Its distance from this cell's last filled level is our DFT code's, with r²SCAN's for PBEsol. A measurement from the Fermi level is higher by that level's height over the edge. Against measurements, this study's HSE06 values (r²SCAN's at metals) were off on average by 0.32 eV (28.4%) in 55 shifts of atoms at interfaces or defects (with the right sign in 50 of the 51 of 0.3 eV or more), 0.33 eV (12.1%) in 16 shifts between layers (with the right sign in 16 of the 16 of 0.3 eV or more) and 0.42 eV (42% of a typical shift of 1 eV) in 38 lines counted from another element's or from a metal's Fermi level. Our marks are 25% with nine right signs in ten for each of the first two groups, and 0.5 eV for the third. By those, the first misses. Without GeO₂'s values, whose miss led us to change Ge's PAW file, the first group was 0.29 eV (26.6%) off, and the first misses. 49 more measured values have no calculated one. A measured peak's assignment to a bonding is itself often inferred, and some were measured on another shell, as Ga's and Ge's 3d. Of the shifts in the first two groups, Si's 36 were 0.20 eV (10.8%) off. As a test of the frozen core, HSE06's shifts between gas molecules were set against all-electron ΔSCF in PySCF: Si 2p was, on average over 5 shifts, 0.26 eV (12%) too large. Each value is one atom's, in one small model, and atoms of one bonding differ by a few tenths of an eV in a glass. The core is frozen but for the hole."}], "members": [{"member": "Si167 in a stack of Si₃N₄ on the polar faces of Al₀.₂₅Ga₀.₇₅N, 1.0 Å into the amorphous Si₃N₄ from interface 2", "HSE06": -0.14, "r²SCAN": -0.15, "PBEsol": -0.15}, {"member": "Si167 in a stack of Si₃N₄ on the polar faces of GaN, 1.0 Å into the amorphous Si₃N₄ from interface 2", "HSE06": -0.22, "r²SCAN": -0.24, "PBEsol": -0.23}, {"member": "Si94 in a stack of SiO₂ on Si₃N₄, 2.0 Å into the amorphous Si₃N₄ from interface 1", "HSE06": -0.16, "r²SCAN": -0.14, "PBEsol": -0.13}, {"member": "Si98 in a stack of SiO₂ on Si₃N₄ (model 2), 2.4 Å into the amorphous Si₃N₄ from interface 2", "HSE06": 0.31, "r²SCAN": 0.3, "PBEsol": 0.29}], "agreement": {"margin": 0.1, "all methods": {"on_each_member's_sign": {"agree": 4, "disagree": 0}, "on_each_pair's_order": {"agree": 3, "disagree": 0, "too_close_to_tell": 3}}, "r²SCAN against HSE06": {"on_each_member's_sign": {"agree": 4, "disagree": 0}, "on_each_pair's_order": {"agree": 3, "disagree": 0, "too_close_to_tell": 3}, "mean_difference": -0.005, "mean_absolute_difference_as_percent_of_the_mean_size": 7.2, "mean_absolute_difference_in_changes_between_members_as_percent_of_their_mean_size": 7.5}, "PBEsol against HSE06": {"on_each_member's_sign": {"agree": 4, "disagree": 0}, "on_each_pair's_order": {"agree": 3, "disagree": 0, "too_close_to_tell": 3}, "mean_difference": -0.0025, "mean_absolute_difference_as_percent_of_the_mean_size": 8.4, "mean_absolute_difference_in_changes_between_members_as_percent_of_their_mean_size": 9.3}}}]}